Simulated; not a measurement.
{"film": "amorphous In–Ga–Zn oxide (In:Ga:Zn = 5:1:3)", "defect": "an oxygen vacancy", "method": "Plane-wave PAW DFT in VASP 6.6.1, with the potentials In_d, Ga_d_GW, Zn, O and H, at 450 eV, in a periodic amorphous cell of about 72 metal atoms, made self-consistent at the one k-point (¼, ¼, ¼). Each run begins with a rough one in PBEsol, which in a charged cell gives a BRMIX warning, as it starts from neutral atoms. Every run is a single point at a structure that r²SCAN relaxed in our DFT code, in a cell that a learned potential had quenched. A defect's structure is a minimum from a search about one site. It needn't be the lowest there, nor its charge the stable one. The cell has one defect for about 100 O, and a uniform background cancels any charge. Its O are matched to the perfect film's by the least movement, which also names any vacant site, and a distance from the defect is from the nearest of that site and its H. r²SCAN and LAK are meta-GGAs, and HSE06 is a screened hybrid. A quadrupole coupling, as NMR sees it, is C_Q = eQV_zz/h, where V_zz is the largest principal value in size of the electric field gradient at the nucleus, with the atoms at rest and no spin. η is that tensor's asymmetry, from 0 to 1, and near 1 the sign of C_Q means little. Q is 2.85783 for ²H, −25.58 for ¹⁷O, 772 for ¹¹⁵In, 107 for ⁷¹Ga and 122 for ⁶⁷Zn, in mb (Pyykkö, Mol. Phys. 116, 1328, 2018), the last good to 8%. The cores are frozen, so their polarisation is left out. The atoms described are any H, any hydroxyl's O, the nearest metal to any H on metal and, where electrons are trapped, the nearby metal or pair of metals whose spheres gain most s electrons in r²SCAN. Beside an H, those must also match the metals that hold the electrons in our DFT code. If that leaves no O or no metal, the most changed one is added, which is that within 4 Å whose 1s level the defect moves most, up or down. In, Ga and Zn count as bonded to O within 2.65, 2.35 and 2.5 Å, and to H within 2.45, 2.2 and 2.25, and H to O within 1.3.", "film's_making": "The film is modelled by 6 cubic, periodic and stoichiometric cells of 168 atoms, with no surface and no hydrogen of their own. A learned potential cooled each from a melt, at 10 K/ps from 1,900 to 700 K, at no pressure. 2 more of this film's cells were dropped for beginning to crystallise. r²SCAN relaxed the cells to zero pressure, though a cube keeps a shear stress of about 1 GPa, and aged them: it put a vacancy (neutral, and +2) or a proton at each O, or a hydride beside each metal atom, relaxed, undid that and relaxed again, and kept any form that was over 0.04 eV lower with no O–O or metal–metal bond. A wider search can still find lower ones. A sputtered or ALD film isn't made so, and its structure may differ.", "known_errors": "Against PySCF's r²SCAN with all electrons in 11 small molecules, the gradients at In, Ga and Zn were on average 10 to 12% too small with the usual potentials, and 2 to 4% with semicore ones, which free the next s and p shells. With either they were about 4% too small at O, and 3% too large at H. In four cells of amorphous InGaZnO₄, semicore potentials raised In's by 10%, Ga's by 9% and Zn's by 4%. No value here is corrected for that. In five defects' cells with the usual potentials, a cutoff of 600 eV or four k-points moved an element's in r²SCAN by under 1% on average. No larger cell was tried, and no second code has repeated a film.", "lab_check": "Against seven measured couplings of Zn, Ga and O in crystalline oxides and hydroxides, r²SCAN's median miss was 20%, which misses our bar of 15%, LAK's 20% and HSE06's 18%. r²SCAN's were 20 to 26% too small at three Ga, 43% at the one Zn, and up to 17% too large at three O. With semicore potentials, which we tried afterwards, its median miss was 18%. We found none at In or H, or in a film.", "series": "Quadrupole couplings: oxygen vacancies in amorphous In–Ga–Zn oxide (In:Ga:Zn = 5:1:3)", "cell": {"name": "cell 6, site 122", "atoms_with_no_defect": "In40 Ga8 Zn24 O96", "side_Å": 12.89, "film's_density_g/cm³": 6.31}, "charge": "0", "metals_about_the_vacant_site_in_the_perfect_film": "In2Zn2", "atoms_within_4_Å_of_the_defect_or_described_below,_by_their_numbers_in_this_cell,_xyz_in_Å": "the vacant site: 0.00 0.00 0.00; Zn 52: 1.08 -0.50 0.87; In 16: 0.76 0.94 -1.52; In 6: -1.18 -1.36 -0.97; O 128: -1.03 2.24 -0.97; O 77: -2.79 -0.07 0.04; O 131: 1.59 0.96 2.15; Zn 53: -2.14 1.13 1.53; O 76: -0.94 -2.75 0.62; O 159: -1.58 0.08 -2.56; O 126: 2.98 -0.71 0.13; O 125: 1.12 -1.74 2.38; O 116: 0.52 -2.57 -1.83; O 120: -1.48 -0.11 2.85; O 88: 2.40 2.15 -0.81; Zn 60: 3.11 1.24 0.86; Zn 62: -2.81 1.40 -1.53; In 23: -0.96 -2.10 2.66; O 151: 2.49 -0.06 -2.67; O 102: -1.17 2.82 2.04; In 31: 2.67 -2.05 -1.46; In 25: 0.94 2.93 2.46; Zn 66: -1.32 3.75 0.28; O 136: 0.47 2.03 -3.41", "about_this_form": ["This form is a minimum in r²SCAN, but not in HSE06. Relaxing it in HSE06 in our DFT code led to another structure, with a move of 0.6 Å. All values here, HSE06's included, are at r²SCAN's structure.", "In r²SCAN this form's highest filled level lies 0.3 to 0.7 eV under the conduction edge. "], "nuclei": [{"nucleus": "¹⁷O of atom 151", "is": "the most changed O within 4 Å", "neighbours_(and_how_many_O_each_metal_has)": "Zn at 1.98 Å (4 O), In at 2.19 Å (5 O), In at 2.30 Å (4 O), In at 2.34 Å (6 O)", "from_the_defect_Å": 3.65, "in_the_perfect_film": "Zn at 1.99 Å (4 O), In at 2.21 Å (5 O), In at 2.26 Å (6 O), In at 2.35 Å (6 O)", "moved_from_there_Å": 0.13, "in_the_perfect_film_in_r²SCAN": {"C_Q_MHz": 2.97, "η": 0.49}, "C_Q_MHz": {"r²SCAN": 3.0, "LAK": 2.8, "HSE06": 3.09}, "η": {"r²SCAN": 0.91, "LAK": 0.9, "HSE06": 0.99}}, {"nucleus": "¹¹⁵In of atom 16", "is": "a metal with a share of the trapped electrons", "neighbours": "O at 2.16, 2.20, 2.28 and 2.30 Å; nearest metal Zn at 2.80 Å", "from_the_defect_Å": 1.94, "in_the_perfect_film": "O at 2.11, 2.13, 2.15, 2.24, 2.26 and 2.51 Å; nearest metal Ga at 2.99 Å", "moved_from_there_Å": 0.24, "s_electrons_gained_in_r²SCAN": 0.11, "in_the_perfect_film_in_r²SCAN": {"C_Q_MHz": -198, "η": 0.99}, "C_Q_MHz": {"r²SCAN": -201, "LAK": -217, "HSE06": -218}, "η": {"r²SCAN": 0.64, "LAK": 0.58, "HSE06": 0.64}}], "other_atoms_within_4_Å": {"columns": "the atom (and its neighbours), its distance from the defect in Å, C_Q in MHz in the perfect film in r²SCAN, the same here in r²SCAN, LAK and HSE06, and η here in r²SCAN", "rows": ["Zn 52 (3 O, was 4 O) 1.47 -19.6 -13.9 -14.9 -14.9 0.35", "In 6 (5 O, was 6 O) 2.05 168 -160 -155 -166 0.78", "O 128 (InGaZn2) 2.65 -1.95 1.74 1.71 1.77 0.75", "O 77 (InGaZn2) 2.79 -2.71 2.58 2.48 2.67 0.80", "O 131 (InZn3) 2.85 3.79 3.03 2.85 3.20 0.41", "Zn 53 (4 O) 2.87 18.3 21.5 22.0 21.8 0.32", "O 76 (In3Zn) 2.97 -2.70 2.73 2.52 2.85 0.52", "O 159 (In3Zn, was In4Zn) 3.01 3.17 2.92 2.79 2.99 0.38", "O 126 (In2Zn2) 3.07 3.60 4.39 4.02 4.62 0.26", "O 125 (InZn3) 3.15 0.76 -0.94 -0.90 -0.94 0.34", "O 116 (In3Zn) 3.20 -2.33 -2.05 -1.97 -2.23 0.40", "O 120 (In2Zn) 3.22 4.57 5.14 4.78 5.38 0.52", "O 88 (In3Zn) 3.32 -1.33 -1.37 -1.23 -1.54 0.27", "Zn 60 (5 O) 3.45 -11.3 -11.8 -12.0 -12.0 0.46", "Zn 62 (5 O) 3.49 14.9 18.3 18.9 18.6 0.53", "In 23 (5 O) 3.52 -148 -147 -146 -156 0.97", "O 102 (In2Zn2) 3.67 2.63 -1.95 -1.96 2.08 0.98", "In 31 (6 O) 3.67 -241 -239 -239 -251 0.50", "In 25 (6 O) 3.94 -127 -148 -148 -157 0.67", "Zn 66 (5 O) 3.98 -12.1 -16.5 -16.7 -16.9 0.37", "O 136 (In3Ga) 3.99 3.06 2.73 2.58 2.89 0.43"]}, "run_times": ["r²SCAN ground state, with core levels and field gradients, in VASP, 2 runs (167 to 168 atoms): 766 to 821 s each on 16 vCPUs (AMD EPYC).", "LAK ground state, with core levels and field gradients, in VASP (167 atoms): 646 s on 16 vCPUs (AMD EPYC).", "HSE06 ground state, with core levels and field gradients, in VASP (167 atoms): 2,856 s on 16 vCPUs (AMD EPYC)."]}